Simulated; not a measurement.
{"formula": "K3Ca2PaS6", "space_group": "C2/m", "property": "Bader charges", "method": {"name": "r²SCAN+rVV10, with Bader's analysis of the density", "program": "our DFT code", "known_error": "In our tests on over 100 crystals, our DFT code's and VASP's mean charges of an element differed by 0.01 e in the median, and by about 0.3 e at most, in perchlorates, where our DFT code's match a calculation with all the electrons."}, "notes": ["A Bader charge is not an oxidation state: in a salt it's usually smaller, and in an alloy it also counts how the atoms share the space.", "Our own script averages the atoms' charges, and gives any maximum of the density on a bond between two like atoms of a non-metal or metalloid to those atoms.", "The values leave out spin–orbit coupling.", "The remaining notes are on the crystal's structure and ground state.", "Few compounds of Pa have been made, so a missing competing phase is likelier than usual.", "The gap in r²SCAN+rVV10 is typically 20 to 30% too narrow, by our tests.", "With spin–orbit coupling a gap in r²SCAN+rVV10 is usually too narrow, so it needn't be nearer the real one than the gap without."], "values": {"mean_charges_e": {"K": 0.8, "Ca": 1.52, "Pa": 2.37, "S": -1.3}, "mean_basin_volumes_Å3": {"K": 20.9, "Ca": 13.5, "Pa": 18.7, "S": 34.1}}, "structure": {"cell": {"a": 7.068, "b": 12.234, "c": 7.612, "beta": 108.01}, "sites": [["K", "2a", 0, 0, 0], ["K", "4g", 0, 0.3278, 0], ["Ca", "4h", 0, 0.1662, 0.5], ["Pa", "2d", 0, 0.5, 0.5], ["S", "4i", 0.2558, 0, 0.7059], ["S", "8j", 0.2253, 0.3429, 0.7048]], "relaxed_in": "r²SCAN+rVV10", "starting_structure": "a calculated one from the Alexandria database"}, "ground_state": {"method": "r²SCAN+rVV10", "program": "our DFT code", "energy_above_hull_meV_per_atom": 0, "magnetic_order": "none"}, "run_times": {"this_property": ["Our DFT code, r²SCAN+rVV10 single point with Bader charges (12 atoms, 135 k-points): 13 s on 16 vCPUs (Intel Xeon)."]}}